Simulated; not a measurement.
{"formula": "WP3O9", "space_group": "Cc", "property": "surface energy and band edges", "of": {"face": "(1 1 0)", "terminations": ["O, with O at 0.69 Å and P at 0.98 Å beneath it as cut", "O, with O at 0.23 Å and P at 0.80 Å beneath it as cut"]}, "method": {"name": "r²SCAN+U (U = 3 eV on W) on a slab", "program": "dft"}, "notes": ["The cut isn't flat, but goes round some atoms.", "The cut breaks 4.9 W–O (2.10 to 2.13 Å) and 3.3 P–O (1.58 to 1.59 Å) bonds per nm², for the two new faces together.", "The slab's two sides differ, so its energy and stress are their means, and any pair of numbers is in the order of the terminations.", "With a U, the d or f electrons at a face may have several states, and no other was sought.", "The slab is bare and stoichiometric. A learned potential (PET-OMat) chose its cut.", "The values leave out spin–orbit coupling.", "The remaining notes are on the crystal's structure and ground state.", "The gap in r²SCAN+U may be too narrow, but a U on Mo or W can also open a gap in a crystal that is really a metal.", "The magnetic orders were compared without spin–orbit coupling, which is strong on W, and can change which is lowest.", "r²SCAN+U can choose the wrong magnetic order, or give one to a crystal that really has none."], "caution": "Some of these results are doubtful; see the notes after them.", "structure": {"cell": {"a": 13.586, "b": 6.64, "c": 9.646, "beta": 127.06}, "sites": [["W", "4a", 0, 0.2383, 0], ["P", "4a", 0.1435, 0.1034, 0.8269], ["P", "4a", 0.2435, 0.4339, 0.7337], ["P", "4a", 0.3557, 0.0871, 0.6724], ["O", "4a", 0.0376, 0.1195, 0.8344], ["O", "4a", 0.1278, 0.0353, 0.1939], ["O", "4a", 0.1551, 0.4217, 0.0962], ["O", "4a", 0.1728, 0.3214, 0.795], ["O", "4a", 0.2678, 0.0561, 0.0116], ["O", "4a", 0.2663, 0.2692, 0.6355], ["O", "4a", 0.361, 0.4888, 0.3925], ["O", "4a", 0.3913, 0.0194, 0.3322], ["O", "4a", 0.457, 0.1587, 0.6669]], "relaxed_in": "r²SCAN+U (U = 3 eV on W)", "starting_structure": "a calculated one from the Alexandria database", "slab": {"atoms": 78, "thickness_A": 17.0, "surface_cell": {"a": 7.56, "b": 8.44, "gamma": 106.1}}}, "values": {"mean_surface_energy_J_per_m2": null, "ionisation_energy_eV": null, "electron_affinity_eV": null}, "ground_state": {"method": "r²SCAN+U", "program": "dft", "energy_above_hull_meV_per_atom": 0, "magnetic_order": "ferromagnetic", "kind_of_order_is_decided_in_this_method": false}, "notes_on_the_results": {"notes": ["As cut, the slab has an electric field inside, from a polar cut or from charge that passes between its sides, and it wasn't relaxed. Another termination of this face needn't have one. Such a field tilts a slab's levels, and makes its energy depend on its thickness. So its figures are unreliable, and none is given as a value.", "The remaining notes are on the crystal's structure and ground state.", "The magnetic order is undecided, since the lowest states are too close to rank with confidence.", "The gap depends on the order: in r²SCAN+U and on the same k-points, another state, with opposed spins and no net moment, has a gap that is 0.17 eV wider."], "on_the_method": {"known_error": "None applies, since it gives no value."}}, "run_times": {"this_property": ["The learned potential PET-OMat, first guess at the structure, which DFT may not use (26 atoms): 19 s on 4 vCPUs (AMD EPYC).", "The learned potential PET-OMat, screening and relaxations of candidate slabs, 5 runs: from 1.9 min (at most 96 atoms, 1 face) to 7.7 min (at most 96 atoms, 11 faces) on 16 vCPUs, summing to 21 min.", "r²SCAN+U single point, 26 runs (spin-polarised): from 17 s (26 atoms, 42 k-points) to 35 min (130 atoms, 40 k-points, cell with vacuum) on 16 vCPUs (AMD EPYC), summing to 2.1 h.", "r²SCAN+U relaxation in a fixed cell, 7 runs (spin-polarised, cell with vacuum): from 1.8 min (78 atoms, 6 k-points, 10 steps) to 8.6 min (78 atoms, 9 k-points, 14 steps) on 16 vCPUs (AMD EPYC), summing to 32 min.", "r²SCAN+U single point with band energies, 4 runs (spin-polarised): from 13 s (26 atoms, 30 k-points, bands at 1 k-point) to 8.6 min (78 atoms, 56 k-points, bands at 20 k-points, cell with vacuum) on 16 vCPUs (AMD EPYC), summing to 21 min.", "r²SCAN+U single point with band energies (26 atoms, 18 k-points, bands at 1 k-point, spin-polarised): 29 s on 4 vCPUs (AMD EPYC).", "HSE06 single point with band energies (26 atoms, 18 k-points, bands at 3 k-points, spin-polarised): 55 s on 16 vCPUs (AMD EPYC).", "PBEsol+U single point (26 atoms, 12 k-points, spin-polarised): 16 s on 4 vCPUs (AMD EPYC).", "HSE06 single point (26 atoms, 18 k-points, spin-polarised): 2.3 min on 16 vCPUs (AMD EPYC).", "HSE06 single point, 2 runs (spin-polarised, cell with vacuum): 3.4 min (78 atoms, 4 k-points) and 4.2 min (52 atoms, 9 k-points) on 16 vCPUs (AMD EPYC).", "Together these used 56 vCPU-hours.", "These runs were for 6 cuts of its faces together."]}}